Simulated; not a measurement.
{"step": "SiF* + H* → HF* + Si*", "face": "HfSi(210)", "about": "Part of a network of reactions for the thermal atomic layer deposition of HfSi on itself. The slab was cut from the crystal at rev-vdW-DF2's lattice (a = 6.878, b = 3.778, c = 5.234 Å), and is 6.0 Å thick, with its lowest 42% of atoms held and Si outermost. In rev-vdW-DF2 it had the lowest surface energy of 39 endings of 9 low-index faces that aren't polar, each in its smallest cell, at chemical potentials midway between those of the film's equilibria with its two neighbouring solids. In rev-vdW-DF2's tests of this slab with Cl, CO and an adatom, a finer k-mesh than the energies' moved an energy of adsorption by up to 0.004 eV (0.2%), a wider cell (where the site was the same) by 0.009 eV (0.5%), and more held layers by 0.07 eV (4.1%), where the percentages are of those energies' mean size.", "method": "Plane-wave PAW DFT in our DFT code. rev-vdW-DF2 made the structures and vibrations, from starts that learned potentials proposed, and r²SCAN+rVV10, optB88-vdW and RPBE are single points on those structures. optB88-vdW is close kin to rev-vdW-DF2, so their agreement shows little, and RPBE has no dispersion, so it binds large fragments too weakly. A star marks what is adsorbed. Each fragment is alone in its cell on a clean face, where a film that grows is crowded and rough. Energies are electronic, with no zero-point energy unless they say so. The slab is Hf24Si24, with its lowest 20 atoms held, in a cell of 1.07 nm² by 22.5 Å, with a dipole correction. Its k-mesh is 2×2 shifted for structures and 3×3 for energies, which are extrapolated from a Gaussian smearing of 0.2 eV. Each energy had a search for lower electronic states. rev-vdW-DF2's also tested for a magnet, and the other methods have spin only where it found one. Reactants and products are each at their lowest found, and apart, from runs that aren't among those timed here.", "search": "The learned potential PET-MAD began 36 scans and 80 guesses with the bonds half made, and refined the lowest.", "known_errors": ["Against 9 binding energies of H, O and small molecules on Ru, Rh and Ir, derived from measurements, the mean absolute error was 0.33 eV (29% of the mean size) in rev-vdW-DF2, 0.49 (43%) in r²SCAN+rVV10, 0.33 (29%) in optB88-vdW and 0.29 (25%) in RPBE. In rev-vdW-DF2, all of them were too strong. RPBE's error is mostly that of NH₃ and two alkanes, which it binds too weakly or not at all. In rev-vdW-DF2, 7 differences between them of over 0.2 eV (0.61 on average) were 25% off, and 100% had the right sign. So rev-vdW-DF2 missed our pass mark (0.2 eV and 25%, with differences under 50% off and 85% right in sign). Trends between faces are barely tested. No measured case had a halogen, a precursor or a large ligand, or was on Mo or a compound.", "A random 162 steps were searched again on PET-MAD alone, about three times as hard and from another seed. In rev-vdW-DF2 its top was over 0.1 eV lower (about 14% of a typical barrier) in 24, and that much higher in 11. Only 10 of the lower ones were converged saddles that lead to the products, and those were at most 0.5 eV lower.", "As a test of the program alone, VASP made r²SCAN+rVV10 single points on the same structures for 1099 steps of smaller fragments without spin. Its barriers differed from our DFT code's by a mean 0.004 eV (0.6% of their mean size), and by at most 0.03."], "outcome": "Its barrier is unknown, which doesn't show that the step is slow. The search with the potential found no path from these reactants to these products.", "reaction_energy_eV": {"rev-vdW-DF2": 0.75, "r²SCAN+rVV10": 0.64, "optB88-vdW": 0.87, "RPBE": 0.55, "range": "0.32 eV, 46% of their mean size (0.23 eV without RPBE)", "signs": "agree"}, "run_times": ["a search for a fragment's poses with the learned potential PET-MAD (50 atoms): 171 s on 16 vCPUs (Intel Xeon).", "a search for a step's saddles with the learned potential PET-MAD (51 atoms): 1,195 s on 16 vCPUs (Intel Xeon)."]}